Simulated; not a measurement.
{"formula": "Ni12Ge3Sb", "space_group": "P4/mmm", "property": "optical response and colour of a metal", "method": {"name": "r²SCAN", "program": "dft", "known_error": "In our tests on 21 metals, its reflectance near 633 nm missed the measured one by 4 percentage points in the median, but by 19 to 28 in copper, TiN and AuAl₂, and in an earlier test by 38 in VN."}, "notes": ["The spectrum is that of independent particles, without local fields or spin–orbit coupling. The free electrons' damping isn't calculated, but taken as 0.1 eV. The transitions between bands are smeared by 0.1 eV, and their lifetimes, which would smooth peaks and dips, are left out.", "A reflectance is a flat surface's at normal incidence, and the colour is that of its mirror reflection in daylight. They and ε are means over polarisations. The film is free-standing and has that mean ε, and the sunlight is AM1.5G. The sphere is far smaller than the wavelength, and a value for a range is a mean over photon energy.", "The lowest plasmon is taken as the first energy at which ε₁ rises through zero with an ε₂ under 2, or under 5 if that zero is sharp. The strongest peak of energy loss can lie far higher. Over 8 eV ε₁ often grazes zero, so the plasmon can be many eV wide, and another zero could have counted. Its energy hasn't been tested against measurement."], "values": {"unscreened_plasma_energy_of_free_electrons_eV": 2.24, "least_unscreened_plasma_energy_over_polarisations_eV": 1.91, "polarisation_of_plasmon_and_onset": "across c", "lowest_plasmon_eV": 18.22, "interband_onset_eV": null, "reflectance_percent": {"450 nm": 56, "550 nm": 66, "633 nm": 70, "650 nm": 71}, "permittivity_at_633_nm": {"ε1": -15, "ε2": 26}, "interband_ε2": {"0.5 eV": 25, "0.75 eV": 34, "1 eV": 69, "1.25 eV": 69, "1.5 eV": 55, "2 eV": 24, "3 eV": 9.0, "5 eV": 8.7}, "plasmonic_quality_−ε1/ε2_at_633_nm": 0.58, "colour_CIELAB": {"L*": 85, "a*": 0, "b*": 9, "C*": 9}, "sunlight_absorbed_by_an_opaque_piece_percent": 35, "daylight_through_a_10_nm_film_percent": 22, "width_of_hyperbolic_range_eV": 0.0, "absorption_of_a_small_sphere_in_water_um2_per_um3": {"400 to 700 nm": 18, "700 to 1350 nm": 2.4}, "mean_interband_ε2_from_800_to_2500_nm": 53}, "structure": {"cell": {"a": 3.581, "c": 14.233}, "sites": [["Ni", "1a", 0, 0, 0], ["Ni", "1b", 0, 0, 0.5], ["Ni", "2g", 0, 0, 0.2455], ["Ni", "4i", 0, 0.5, 0.1226], ["Ni", "4i", 0, 0.5, 0.3669], ["Ge", "1c", 0.5, 0.5, 0], ["Ge", "2h", 0.5, 0.5, 0.2434], ["Sb", "1d", 0.5, 0.5, 0.5]], "relaxed_in": "r²SCAN", "starting_structure": "a calculated one from the Alexandria database"}, "ground_state": {"method": "r²SCAN", "program": "dft", "energy_above_hull_meV_per_atom": 13, "magnetic_order": "none"}, "notes_on_the_results": {"notes": ["The free electrons' plasma energy is 2.24 eV (2.4 across c and 1.9 along c). The plasmon is given for light polarised across c, where the crystal conducts best. That polarisation's ε₁ first rises through zero at 0.31 eV, but with an ε₂ of 48 that is too damped to count as a plasmon. The lowest zero that is sharp, or has little loss, is the plasmon at 18.22 eV.", "Up to 8 eV, the mean ε₂ of the transitions between bands has local peaks of 77 at 1.1 eV and 11 at 4.2 eV. For light polarised across c, the ε₂ of the transitions between bands is already over 1 at 0.3 eV, the lowest energy that is looked at, so no onset is given. A clear window, in which it stays under 1 just above the plasmon, is looked for only where the plasmon lies under 5 eV.", "Between 0.5 and 5 eV, a small sphere of it in water absorbs with its most prominent peak at 3.56 eV, where its cross-section for each volume is 40 μm² per μm³ and ε is −0.05 + 7.9i for the polarisation that absorbs most. By 5 eV that cross-section has risen further, to 50. The sphere's plasmon needs ε₁ near −3.5 and a small ε₂.", "From 5.59 eV to 5.87 eV, ε₁ is negative for one polarisation and positive for another. But to count as hyperbolic it has to be larger in size than ε₂ in both, and no such range is 0.05 eV wide. Within that stretch it comes nearest at 5.73 eV, where ε is 0.25 + 9.0i across c and −0.23 + 8.8i along c."]}, "run_times": {"this_property": ["r²SCAN single point with independent-particle optics (16 atoms, 324 k-points, 162-point k-mesh for the optics, 260 bands, k·p interpolation between the k-points): 6.3 min on 4 vCPUs (Intel Xeon)."]}}